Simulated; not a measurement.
{"formula": "ZnS", "space_group": "P6_3mc", "property": "Seebeck coefficient against doping and temperature", "of": {"carriers": "holes"}, "method": {"name": "Boltzmann equation at a constant relaxation time, on HSE06's bands with spin–orbit coupling, as our own script fitted them to its levels and r²SCAN's", "program": "The DFT code and BoltzTraP2 26.3.1"}, "notes": ["BoltzTraP2 interpolated the bands from 85 k-points that symmetry leaves distinct, and misses further points near the edges by about 1 meV.", "Each mass is that of one parabolic band with as many holes and the same conductivity or Seebeck coefficient.", "The values without an axis are for grains of all orientations side by side.", "While one sign of carrier conducts, the coefficient depends on how the relaxation time changes with energy, and not on its length. The second set of values has scattering in proportion to the density of states, which in doped crystals missed measurements by more, nearly always falling short, and sometimes had the wrong sign.", "Doping only moves the Fermi level in the static crystal's bands, which is crude at 10²¹ per cm³. Phonon drag and polarons are left out, and whether the crystal can be so doped or so heated isn't calculated.", "The remaining notes are on the crystal's structure and ground state.", "The gap in r²SCAN is typically 20 to 30% too narrow, by our tests."], "caution": "Some of these results are doubtful; see the notes after them.", "structure": {"cell": {"a": 3.806, "c": 6.245}, "sites": [["Zn", "2b", "1/3", "2/3", 0], ["S", "2b", "1/3", "2/3", 0.3743]], "relaxed_in": "r²SCAN", "starting_structure": "a measured one from the Crystallography Open Database"}, "values": {"net_doping_per_cm3": [1e+18, 1e+19, 1e+20, 1e+21], "seebeck_coefficient_microvolt_per_K": {"300 K": [543, 349, 174, 62], "600 K": [659, 462, 271, 114], "900 K": [723, 525, 330, 154]}, "seebeck_coefficient_with_scattering_by_density_of_states_microvolt_per_K": {"300 K": [440, 252, 111, 39], "600 K": [574, 378, 197, 75], "900 K": [646, 449, 259, 107]}, "seebeck_coefficient_by_axis_microvolt_per_K": {"a": {"300 K": [538, 345, 171, 61], "600 K": [654, 456, 266, 112], "900 K": [718, 520, 325, 151]}, "c": {"300 K": [556, 360, 183, 65], "600 K": [673, 475, 283, 120], "900 K": [734, 536, 340, 160]}}, "conductivity_over_relaxation_time_1e18_per_ohm_m_s": {"300 K": [0.025, 0.25, 2.5, 25], "600 K": [0.025, 0.25, 2.5, 25], "900 K": [0.025, 0.25, 2.5, 25]}, "conductivity_over_relaxation_time_by_axis_1e18_per_ohm_m_s": {"a": {"300 K": [0.028, 0.28, 2.7, 25], "600 K": [0.026, 0.26, 2.6, 25], "900 K": [0.026, 0.26, 2.6, 25]}, "c": {"300 K": [0.019, 0.2, 2.0, 23], "600 K": [0.021, 0.21, 2.1, 24], "900 K": [0.022, 0.22, 2.3, 24]}}, "fermi_level_below_the_valence_band_top_eV": {"300 K": [-0.09, -0.03, 0.05, 0.22], "600 K": [-0.24, -0.12, 0.0, 0.2], "900 K": [-0.43, -0.25, -0.06, 0.18]}, "conductivity_mass_in_electron_masses": {"300 K": [1.1, 1.1, 1.1, 1.1], "600 K": [1.1, 1.1, 1.1, 1.1], "900 K": [1.1, 1.1, 1.1, 1.1]}, "seebeck_mass_in_electron_masses": {"300 K": [1.5, 1.5, 1.6, 2.1], "600 K": [1.8, 1.8, 1.9, 2.1], "900 K": [2.0, 2.0, 2.0, 2.1]}, "highest_power_factor_over_relaxation_time_1e10_W_per_m_K2_s": {"300 K": 9.8, "600 K": 32, "900 K": 59}, "doping_at_that_power_factor_per_cm3": {"300 K": 7e+20, "600 K": 1e+21, "900 K": 1e+21}, "seebeck_coefficient_at_that_power_factor_microvolt_per_K": {"300 K": 74, "600 K": 114, "900 K": 154}, "with_a_coefficient_of_at_least_100_microvolt_per_K": {"highest_power_factor_over_relaxation_time_1e10_W_per_m_K2_s": {"300 K": 9.2}, "doping_at_that_power_factor_per_cm3": {"300 K": 4e+20}, "seebeck_coefficient_at_that_power_factor_microvolt_per_K": {"300 K": 101}}, "gap_of_these_bands_eV": 3.42}, "ground_state": {"method": "r²SCAN", "program": "dft", "energy_above_hull_meV_per_atom": 0, "magnetic_order": "none"}, "notes_on_the_results": {"notes": ["The bands are r²SCAN's, corrected by a fit to HSE06's own levels at 54 k-points. Near the edges the fit misses a point that is left out of it by about 2 meV, on average.", "The bands have a gap of 3.42 eV, against a gap of 2.76 eV in r²SCAN with spin–orbit coupling.", "Within 0.3 eV of their top, the valence bands have maxima at Γ (one valley), at Γ (one valley, 0.03 eV lower) and at Γ (one valley, 0.12 eV lower).", "The highest power factor is sought among the dopings of 10¹⁷ to 10²¹ per cm³ that give the coefficient the carriers' own sign, and leave the Fermi level within 0.5 eV of the gap. At 600 and 900 K it is still rising at one of those limits. At 300 K its coefficient is under 100 μV/K in size, so the carriers' own conduction of heat would leave a poor thermoelectric."], "on_the_method": {"known_error": "In our only tests with gaps over 1 eV in r²SCAN, on three oxides and TiCoSb, whose gaps reach 2.2 eV, it fell short of all 14 measured coefficients, typically by a third."}}, "run_times": {"this_property": ["r²SCAN+SOC single point with band energies, 4 runs (4 atoms, 144 k-points): from 10 s (bands at 13 k-points) to 27 s (bands at 56 k-points) on 4 vCPUs, summing to 73 s.", "Gaussian-process model of a hybrid's correction to the bands, 3 runs: 2 s each on 4 vCPUs (AMD EPYC), summing to 6 s.", "HSE06+SOC single point with band energies, 2 runs (4 atoms, 75 k-points, light settings): 35 s (bands at 16 k-points) and 38 s (bands at 28 k-points) on 16 vCPUs (AMD EPYC).", "BoltzTraP2, band interpolation and Boltzmann transport (4 atoms, 14 bands, 85 irreducible k-points): 12 s on 4 vCPUs (AMD EPYC).", "BoltzTraP2, band interpolation and search for valleys (4 atoms, 14 bands, 85 irreducible k-points): 6 s on 4 vCPUs (AMD EPYC).", "Together these used 26 vCPU-minutes."]}}